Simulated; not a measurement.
{"formula": "Mg6AuSn", "space_group": "P4/mmm", "property": "optical response and colour of a metal", "method": {"name": "r²SCAN", "program": "dft", "known_error": "In our tests on 21 metals, its reflectance near 633 nm missed the measured one by 4 percentage points in the median, but by 19 to 28 in copper, TiN and AuAl₂, and in an earlier test by 38 in VN."}, "notes": ["The spectrum is that of independent particles, without local fields or spin–orbit coupling. The free electrons' damping isn't calculated, but taken as 0.1 eV. The transitions between bands are smeared by 0.1 eV, and their lifetimes, which would smooth peaks and dips, are left out.", "A reflectance is a flat surface's at normal incidence, and the colour is that of its mirror reflection in daylight. They and ε are means over polarisations. The film is free-standing and has that mean ε, and the sunlight is AM1.5G. The sphere is far smaller than the wavelength, and a value for a range is a mean over photon energy. The dip is the lowest clear local minimum from 390 to 750 nm, and its place is only rough.", "The lowest plasmon is taken as the first energy at which ε₁ rises through zero with an ε₂ under 2, or under 5 if that zero is sharp. The strongest peak of energy loss can lie far higher. Over 8 eV ε₁ often grazes zero, so the plasmon can be many eV wide, and another zero could have counted. Its energy hasn't been tested against measurement."], "structure": {"cell": {"a": 4.333, "c": 8.724}, "sites": [["Mg", "1a", 0, 0, 0], ["Mg", "1b", 0, 0, 0.5], ["Mg", "4i", 0, 0.5, 0.2354], ["Au", "1c", 0.5, 0.5, 0], ["Sn", "1d", 0.5, 0.5, 0.5]], "relaxed_in": "r²SCAN", "starting_structure": "a calculated one from the Alexandria database"}, "values": {"unscreened_plasma_energy_of_free_electrons_eV": 6.54, "least_unscreened_plasma_energy_over_polarisations_eV": 6.43, "polarisation_of_plasmon_and_onset": "none, as they are those of the mean ε", "lowest_plasmon_eV": 11.57, "interband_onset_eV": null, "reflectance_percent": {"450 nm": 75, "550 nm": 73, "633 nm": 75, "650 nm": 75}, "permittivity_at_633_nm": {"ε1": -19, "ε2": 21}, "dip_in_reflectance": {"wavelength_nm": 570, "reflectance_percent": 71}, "interband_ε2": {"0.5 eV": 106, "0.75 eV": 40, "1 eV": 27, "1.25 eV": 38, "1.5 eV": 34, "2 eV": 20, "3 eV": 9.3, "5 eV": 2.4}, "plasmonic_quality_−ε1/ε2_at_633_nm": 0.92, "colour_CIELAB": {"L*": 89, "a*": 0, "b*": -1, "C*": 1}, "sunlight_absorbed_by_an_opaque_piece_percent": 24, "daylight_through_a_10_nm_film_percent": 17, "width_of_hyperbolic_range_eV": 0.0, "absorption_of_a_small_sphere_in_water_um2_per_um3": {"400 to 700 nm": 11, "700 to 1350 nm": 3.2}, "mean_interband_ε2_from_800_to_2500_nm": 41}, "ground_state": {"method": "r²SCAN", "program": "dft", "energy_above_hull_meV_per_atom": 82, "magnetic_order": "none"}, "notes_on_the_results": {"notes": ["The free electrons' plasma energy is 6.54 eV (6.4 across c and 6.8 along c). With the transitions between bands, the lowest plasmon lies at 11.57 eV, where the mean ε₁ rises through zero and ε₂, with the free electrons' part, is 0.49.", "Up to 8 eV, the mean ε₂ of the transitions between bands has a local peak of 40 at 1.3 eV. It is already over 1 at 0.3 eV, the lowest energy that is looked at, so no onset is given. A clear window, in which it stays under 1 just above the plasmon, is looked for only where the plasmon lies under 5 eV.", "At 633 nm, depending on the polarisation, it reflects 73% across c and 78% along c, a contrast of 6 points by the unrounded values.", "The absorption of a small sphere of it in water has no strong, clear peak between 0.5 and 5 eV, but rises to 182 μm² per μm³ by 5 eV. The sphere's plasmon needs ε₁ near −3.5 and a small ε₂."]}, "run_times": {"this_property": ["r²SCAN single point with independent-particle optics (8 atoms, 384 k-points, 192-point k-mesh for the optics, 98 bands, k·p interpolation between the k-points): 61 s on 4 vCPUs (Intel Xeon)."]}}